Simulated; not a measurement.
{"property": "hyperfine couplings of a paramagnetic defect, as ESR and ENDOR would see them", "host": "Hf₀.₅Zr₀.₅O₂ in hafnia's polar orthorhombic form, with Hf and Zr in alternate (001) planes", "formula": "HfZrO4", "defect": "La on a site of Hf next to Y on a site of Hf", "symbol": "La_Hf–Y_Hf", "charge": -1, "spin_S": "1/2", "method": "Every coupling is calculated by DFT, and not measured, in the plane-wave PAW program VASP 6.6.1 (a patched build), with the tensors as in Szász, Hornos, Marsman and Gali (Phys. Rev. B 88, 075202). Each is under its method's name: the screened hybrid HSE06; DD-PBE0, an unscreened hybrid with a share of 1/ε∞ = 0.205 of exact exchange (with ε∞ from r²SCAN in our DFT code); the meta-GGA r²SCAN; or the GGA PBEsol. With less exact exchange a trapped carrier tends to spread further. The cell has 144 sites, on r²SCAN's lattice from our DFT code, with the Γ point alone, a cutoff of 400 eV and the PAW files Hf_sv, La_GW, O, Y_sv and Zr_sv_GW. The starting structure and the spin came from an earlier search over sites, shapes and spins, in r²SCAN and HSE06 in our DFT code. HSE06 relaxed it at that spin, aiming at forces under 0.05 eV/Å. Each method was then made self-consistent at that one structure and spin, from HSE06's orbitals. The contact term includes VASP's perturbative term for the core's polarisation at O, which VASP finds with a GGA's potential in every method. It leaves out the frozen core's polarisation at Hf, La, Y and Zr. No quadrupole coupling is given for La and Hf, as the field gradient there depends too much on the PAW file or on spin–orbit coupling. The calculation is scalar-relativistic, with no spin–orbit coupling, and so has no g shift and no orbital term. It has no vibrations either. Nuclear spins, moments and abundances are from EasySpin's table, after Stone (IAEA INDC(NDS)-0658 and 0650).", "lab_check": "For nuclei other than transition-metal guests' own, the method passed its check against 73 measured couplings of 45 centres: HSE06's median error in a coupling's size was 7%, with 65 within 30%. DD-PBE0's was 7%, r²SCAN's 10% and PBEsol's 19%. HSE06's median error in 16 measured quadrupole couplings' sizes was 8%, and 58 of 71 centres had the point group of their source's model. Signs weren't checked, and many of the measured values were read from abstracts or from others' tables. Another 8 measured centres have no finished calculation.", "known_error": "In tests in HSE06 on a few centres, the largest coupling of the atom with the most spin changed by up to 7% in a cell twice as large (5 centres, in SiC, AlN, Si₃N₄ and HfO₂), by up to 3% with a higher cutoff and finer grids (9 centres), and by under 1% when relaxed further (10). In the first two of those tests, weaker couplings changed by up to 11% and 6%. All of those were at the Γ point. For five more centres in smaller cells of InGaZnO₄, In₂O₃ and ZnO, three of them at a mean-value point, the higher cutoff and finer grids changed none by over 4%. In narrower gaps the spin reaches further, and the errors are larger: for Se⁺ in Si, in PBEsol, 512 sites on a mesh changed the nearest Si's coupling by about 20%, and a weaker one by over a factor of two. Each PAW file was tested on a few small radicals or free ions, against all-electron X2C in PySCF in the same functional, with the coupling's operator by our own code. Each isotope below has VASP's error in a for the worst test with s-like spin, and for the worst with pure p or d spin, whose a comes from polarisation alone, where there was such a test. Those errors are percentages of the all-electron HSE06 value, and a positive one lies on the side away from zero. With p or d spin, much of r²SCAN's and PBEsol's difference from HSE06 in a is this error in the core's treatment, so b and the atoms' spins compare the functionals more fairly. The field gradients weren't tested in that way. Quadrupole couplings of B, Zn, Ga, Ge and In may be somewhat off. Searching 61 defects again, with three times the random moves, found a lower state at 7 of their 183 stable charges (4%).", "definitions": "Couplings are for H = S·A·I, with the state's whole spin S, and include the sign of the isotope's magnetic moment. The isotropic part a is the contact term. The axial part b is half of the dipolar principal value of largest size, so an axial tensor has a + 2b along its axis and a − b across it. At g = 2, 28.0 MHz splits a line by 1 mT. Vzz is the electric field gradient's principal value of largest size, and η is |Vxx − Vyy|/|Vzz|. In the methods other than HSE06, b and Vzz are from the principal values whose axes lie nearest to HSE06's. An atom's spin is the net spin, in electrons, of all the space that is nearer to it than to any other atom, so a vacancy's is shared among its neighbours. The parts by angular momentum are those within its PAW sphere, which misses much of a diffuse orbital and can take in some of a neighbour's. Places are in Å from the defect's middle. They and the axes are in the Cartesian frame of the primitive cell below. A small v is a vacancy.", "notes": ["In the search this charge was never the lowest, at any Fermi level in the gap, so it would be seen only out of equilibrium, as after light or irradiation.", "A small a of Zr is rough, and wasn't used in finding the point group. The couplings were calculated with VASP's fine grid doubled. "], "structure_in_HSE06": {"in_words": "One La lies on a 7-fold site of Hf, with 8 O at 2.29 to 2.98 Å. One Y lies on a 7-fold site of Hf, with 8 O at 2.15 to 2.94 Å. Those two atoms are 3.73 Å apart.", "atoms_as_element_x_y_z_spin": ["La 1.36 -1.28 -0.03 0.03", "Y -1.36 1.28 0.03 -0.01", "O -2.67 2.40 1.31 0.00", "O -2.05 -0.55 -0.86 0.00", "O 0.60 0.73 -0.85 0.55", "O -0.51 0.16 1.80 0.00", "O -0.04 -2.53 1.29 0.00", "O -2.85 2.37 -1.34 0.00", "O 3.33 -0.31 -0.88 0.00", "O 2.08 -0.34 2.02 0.00", "O 0.07 2.72 1.27 0.00", "O -0.03 2.70 -1.35 0.38", "O 2.62 -2.86 -1.38 0.00", "O 2.75 -2.80 1.27 0.02", "O -0.23 -2.52 -1.41 0.00", "O -3.20 -0.34 1.66 0.00"]}, "spin_on_all_atoms_by_element": {"HSE06": {"Hf": -0.01, "La": 0.03, "O": 0.99, "Y": -0.01, "Zr": -0.01}, "DD-PBE0": {"Hf": -0.01, "La": 0.03, "O": 0.98, "Y": -0.01, "Zr": -0.01}, "r²SCAN": {"Hf": -0.01, "La": 0.04, "O": 0.98, "Y": -0.01, "Zr": -0.01}, "PBEsol": {"Hf": 0.0, "La": 0.04, "O": 0.97, "Y": 0.0, "Zr": 0.0}}, "isotopes": {"¹³⁹La": {"I": "7/2", "γ/2π_MHz/T": 6.061, "Q_barn": 0.2, "natural_abundance_percent": 99.91, "tests_on_radicals": {"with pure d spin": "none", "with s-like spin": {"all_electron_a_in_HSE06_MHz": 2920, "VASP's_error_percent": {"HSE06": -8, "r²SCAN": -11, "PBEsol": -17}}, "VASP's_error_in_b_in_HSE06_percent": -2}}, "⁸⁹Y": {"I": "1/2", "γ/2π_MHz/T": -2.095, "natural_abundance_percent": 100.0, "tests_on_radicals": {"with pure d spin": "none", "with s-like spin": {"all_electron_a_in_HSE06_MHz": -782, "VASP's_error_percent": {"HSE06": 3, "r²SCAN": 4, "PBEsol": 3}}, "VASP's_error_in_b_in_HSE06_percent": 8}}, "¹⁷O": {"I": "5/2", "γ/2π_MHz/T": -5.774, "Q_barn": -0.0256, "natural_abundance_percent": 0.038, "tests_on_radicals": {"with s-like spin": {"all_electron_a_in_HSE06_MHz": -275, "VASP's_error_percent": {"HSE06": 3, "r²SCAN": 15, "PBEsol": 6}}, "with pure p spin": {"all_electron_a_in_HSE06_MHz": -58.8, "VASP's_error_percent": {"HSE06": 5, "r²SCAN": 69, "PBEsol": 19}}, "VASP's_error_in_b_in_HSE06_percent": 2}}, "⁹¹Zr": {"I": "5/2", "γ/2π_MHz/T": -3.975, "Q_barn": -0.176, "natural_abundance_percent": 11.22, "tests_on_radicals": {"with pure d spin": {"all_electron_a_in_HSE06_MHz": 241, "VASP's_error_percent": {"HSE06": 16, "r²SCAN": 58}}, "with s-like spin": {"all_electron_a_in_HSE06_MHz": -255, "VASP's_error_percent": {"HSE06": -12, "r²SCAN": -9, "PBEsol": -10}}, "VASP's_error_in_b_in_HSE06_percent": 0}}, "¹⁷⁷Hf": {"I": "7/2", "γ/2π_MHz/T": 1.728, "Q_barn": 3.37, "natural_abundance_percent": 18.6, "tests_on_radicals": {"with pure d spin": "none", "with s-like spin": {"all_electron_a_in_HSE06_MHz": 511, "VASP's_error_percent": {"HSE06": 10, "r²SCAN": 10, "PBEsol": 12}}, "VASP's_error_in_b_in_HSE06_percent": -7}}}, "about_the_shells": "No symmetry was imposed on the runs. The approximate point group has those of the crystal's operations that keep the nearby atoms within 0.07 Å (0.2 Å in a flexible network, if its bonds match), and the main spins and their couplings within 15%, in HSE06 or on a mesh if one was run. Spins and tensors are averaged over it, since the supercell and its k-point often have less symmetry than the defect. Where they split like nuclei by more than that, the group found is too low. A shell is the nuclei of one element that lie about as far from the defect's middle and whose principal values match within about 5% of the largest, by symmetry or by chance. Its values are their mean, and its place, neighbours and axis are those of one of them. Only the defect's own atoms, those with the most spin and the most strongly coupled are given, and none that lies nearly as close to the defect's image in the next cell. The values are for one frozen structure, whose spin can be gathered on fewer atoms than ESR finds. A real centre that hops or tunnels between like distortions shows their average, and one on another of the host's sites may differ.", "approximate_point_group": "C1", "shells": [{"nucleus": "¹³⁹La", "count": 1, "role": "the defect's own", "place_Å": "1.36 -1.28 -0.03", "from_the_nearest_atom_with_the_most_spin_Å": 2.29, "neighbours": "8 O at 2.29 to 2.98 Å", "spin_on_each_atom": {"HSE06": 0.034, "DD-PBE0": 0.034, "r²SCAN": 0.035, "PBEsol": 0.038}, "spin_in_its_sphere_in_HSE06": {"s": 0.004, "p": 0.02, "d": 0.007, "f": 0.005}, "isotropic_a_MHz": {"HSE06": 134, "DD-PBE0": 127, "r²SCAN": 142, "PBEsol": 83.3}, "axial_b_MHz": {"HSE06": 52.7, "DD-PBE0": 53.1, "r²SCAN": 55.5, "PBEsol": 57.3}, "principal_values_in_HSE06_MHz": [239, 81.4, 80.6], "axis_of_b_in_HSE06": "-0.30 0.85 -0.43"}, {"nucleus": "⁸⁹Y", "count": 1, "role": "the defect's own", "place_Å": "-1.36 1.28 0.03", "from_the_nearest_atom_with_the_most_spin_Å": 2.22, "neighbours": "8 O at 2.15 to 2.94 Å", "spin_on_each_atom": {"HSE06": -0.007, "DD-PBE0": -0.006, "r²SCAN": -0.006, "PBEsol": -0.004}, "spin_in_its_sphere_in_HSE06": {"s": -0.002, "p": -0.003, "d": -0.008, "f": 0.001}, "isotropic_a_MHz": {"HSE06": 7.92, "DD-PBE0": 7.4, "r²SCAN": 6.35, "PBEsol": 5.12}, "axial_b_MHz": {"HSE06": -0.48, "DD-PBE0": -0.48, "r²SCAN": -0.5, "PBEsol": -0.54}, "principal_values_in_HSE06_MHz": [8.61, 8.18, 6.96], "axis_of_b_in_HSE06": "0.72 -0.68 0.12"}, {"nucleus": "¹⁷O", "count": 1, "role": "the one with the most spin in HSE06", "place_Å": "0.60 0.73 -0.85", "neighbours": "1 Zr at 2.07 Å, 1 O at 2.13 Å, 1 Y at 2.22 Å and 1 La at 2.29 Å", "spin_on_each_atom": {"HSE06": 0.546, "DD-PBE0": 0.534, "r²SCAN": 0.504, "PBEsol": 0.448}, "spin_in_its_sphere_in_HSE06": {"s": 0.011, "p": 0.473}, "isotropic_a_MHz": {"HSE06": -58.4, "DD-PBE0": -53.4, "r²SCAN": -81.5, "PBEsol": -36.6}, "core's_part_of_a_in_HSE06_MHz": 76.4, "axial_b_MHz": {"HSE06": -88.9, "DD-PBE0": -86.9, "r²SCAN": -82.6, "PBEsol": -70.8}, "principal_values_in_HSE06_MHz": [-236, 31.1, 29.9], "axis_of_b_in_HSE06": "-0.27 0.95 -0.13", "quadrupole_coupling_eQVzz/h_MHz": {"HSE06": -9.68, "DD-PBE0": -9.4, "r²SCAN": -8.61, "PBEsol": -7.24}, "η_in_HSE06": 0.29}, {"nucleus": "¹⁷O", "count": 1, "place_Å": "-0.03 2.70 -1.35", "from_the_nearest_atom_with_the_most_spin_Å": 2.13, "neighbours": "1 O at 2.13 Å, 1 Hf at 2.19 Å, 2 Zr at 2.19 to 2.28 Å and 1 Y at 2.38 Å", "spin_on_each_atom": {"HSE06": 0.379, "DD-PBE0": 0.379, "r²SCAN": 0.366, "PBEsol": 0.346}, "spin_in_its_sphere_in_HSE06": {"s": 0.011, "p": 0.326}, "isotropic_a_MHz": {"HSE06": -69.5, "DD-PBE0": -64.8, "r²SCAN": -81.9, "PBEsol": -45.9}, "core's_part_of_a_in_HSE06_MHz": 53.0, "axial_b_MHz": {"HSE06": -61.9, "DD-PBE0": -61.8, "r²SCAN": -59.8, "PBEsol": -54.4}, "principal_values_in_HSE06_MHz": [-193, -7.66, -7.5], "axis_of_b_in_HSE06": "-0.25 0.94 -0.22", "quadrupole_coupling_eQVzz/h_MHz": {"HSE06": -6.17, "DD-PBE0": -6.16, "r²SCAN": -5.82, "PBEsol": -5.27}, "η_in_HSE06": 0.35}, {"nucleus": "⁹¹Zr", "count": 1, "place_Å": "-1.55 3.67 -2.60", "from_the_nearest_atom_with_the_most_spin_Å": 4.04, "neighbours": "7 O at 2.04 to 2.30 Å", "spin_on_each_atom": {"HSE06": 0.008, "DD-PBE0": 0.008, "r²SCAN": 0.008, "PBEsol": 0.009}, "spin_in_its_sphere_in_HSE06": {"s": 0.002, "p": 0.003, "d": 0.002}, "isotropic_a_MHz": {"HSE06": -15.2, "DD-PBE0": -15.2, "r²SCAN": -13.6, "PBEsol": -10.9}, "axial_b_MHz": {"HSE06": -5.3, "DD-PBE0": -5.42, "r²SCAN": -5.6, "PBEsol": -5.81}, "principal_values_in_HSE06_MHz": [-25.9, -10.1, -9.76], "axis_of_b_in_HSE06": "0.80 -0.20 0.57", "quadrupole_coupling_eQVzz/h_MHz": {"HSE06": 23.4, "DD-PBE0": 23.4, "r²SCAN": 22.6, "PBEsol": 22.9}, "η_in_HSE06": 0.55}, {"nucleus": "⁹¹Zr", "count": 1, "place_Å": "1.18 1.36 -2.74", "from_the_nearest_atom_with_the_most_spin_Å": 2.07, "neighbours": "7 O at 2.03 to 2.28 Å", "spin_on_each_atom": {"HSE06": -0.015, "DD-PBE0": -0.014, "r²SCAN": -0.013, "PBEsol": -0.009}, "spin_in_its_sphere_in_HSE06": {"s": -0.003, "p": -0.001, "d": -0.011}, "isotropic_a_MHz": {"HSE06": 15.1, "DD-PBE0": 14.0, "r²SCAN": 12.7, "PBEsol": 10.6}, "axial_b_MHz": {"HSE06": 0.71, "DD-PBE0": 0.66, "r²SCAN": 0.61, "PBEsol": 0.51}, "principal_values_in_HSE06_MHz": [16.5, 14.5, 14.2], "axis_of_b_in_HSE06": "0.83 -0.34 -0.44", "quadrupole_coupling_eQVzz/h_MHz": {"HSE06": -16.6, "DD-PBE0": -16.5, "r²SCAN": -16.5, "PBEsol": -16.4}, "η_in_HSE06": 0.65}, {"nucleus": "¹⁷O", "count": 1, "place_Å": "0.57 5.30 -0.76", "from_the_nearest_atom_with_the_most_spin_Å": 4.58, "neighbours": "2 Hf at 2.05 to 2.14 Å and 1 Zr at 2.16 Å", "spin_on_each_atom": {"HSE06": 0.022, "DD-PBE0": 0.025, "r²SCAN": 0.035, "PBEsol": 0.048}, "spin_in_its_sphere_in_HSE06": {"s": 0.001, "p": 0.02}, "isotropic_a_MHz": {"HSE06": -3.79, "DD-PBE0": -3.7, "r²SCAN": -5.93, "PBEsol": -3.23}, "core's_part_of_a_in_HSE06_MHz": 3.29, "axial_b_MHz": {"HSE06": -3.98, "DD-PBE0": -4.35, "r²SCAN": -5.88, "PBEsol": -7.6}, "principal_values_in_HSE06_MHz": [-11.7, 0.23, 0.13], "axis_of_b_in_HSE06": "0.40 0.81 0.44", "quadrupole_coupling_eQVzz/h_MHz": {"HSE06": 1.61, "DD-PBE0": 1.53, "r²SCAN": 1.32, "PBEsol": 1.08}, "η_in_HSE06": 0.49}, {"nucleus": "¹⁷⁷Hf", "count": 1, "place_Å": "1.48 3.61 -0.05", "from_the_nearest_atom_with_the_most_spin_Å": 3.12, "neighbours": "7 O at 2.05 to 2.19 Å", "spin_on_each_atom": {"HSE06": -0.006, "DD-PBE0": -0.006, "r²SCAN": -0.006, "PBEsol": -0.005}, "spin_in_its_sphere_in_HSE06": {"d": -0.005}, "isotropic_a_MHz": {"HSE06": -7.77, "DD-PBE0": -7.62, "r²SCAN": -8.28, "PBEsol": -7.57}, "axial_b_MHz": {"HSE06": -0.27, "DD-PBE0": -0.26, "r²SCAN": -0.28, "PBEsol": -0.23}, "principal_values_in_HSE06_MHz": [-8.3, -7.62, -7.38], "axis_of_b_in_HSE06": "0.66 0.28 0.70"}], "agreement_between_methods": {"about": "Each is against HSE06. The overlap is 1 − Σ|s − s′|/Σ(|s| + |s′|) over all atoms, and is 1 where their spins are the same. The counts and the mean are over the shells above that have a principal value of 5 MHz or more in HSE06, and the mean is of the changes' sizes, in the principal value whose axis lies nearest to that of HSE06's largest. DD-PBE0 has nearly HSE06's share of exact exchange in this host, so their agreement is little test.", "DD-PBE0": {"overlap_of_the_atoms'_spins": 0.99, "shells_with_the_same_sign_of_a": "8 of 8", "same_strongest_shell": true, "mean_change_in_the_largest_principal_value_percent": 4}, "r²SCAN": {"overlap_of_the_atoms'_spins": 0.95, "shells_with_the_same_sign_of_a": "8 of 8", "same_strongest_shell": true, "mean_change_in_the_largest_principal_value_percent": 14}, "PBEsol": {"overlap_of_the_atoms'_spins": 0.88, "shells_with_the_same_sign_of_a": "8 of 8", "same_strongest_shell": true, "mean_change_in_the_largest_principal_value_percent": 25}}, "host_crystal": {"space_group": "Pc", "primitive_cell_Å": ["0.0000 5.0511 0.0000", "-0.0077 0.0000 5.0781", "5.2654 0.0000 -0.0080"], "supercell_matrix": [[-2, 1, -1], [1, -2, -1], [-1, -2, 1]], "nearest_image_Å": 12.5}, "run_times": ["a rough start in PBEsol or PBEsol+U, an HSE06 relaxation, and the couplings in HSE06 and then in the three other methods, in VASP (144 atoms): 13,983 s on 16 vCPUs (AMD EPYC)."]}